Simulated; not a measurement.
{"formula": "BiSn4Te2Se", "space_group": "P2/m", "property": "relaxed structure and formation energy", "method": {"name": "r²SCAN+rVV10", "program": "our DFT code"}, "notes": ["A learned potential took the relaxation's first steps, and DFT finished it. No distortion of lower symmetry was looked for, except any that an order of spins or orbitals brings, so the crystal may be unstable against one.", "The values with spin–orbit coupling rest on a further run, with no atom moved. All the others leave it out. In our tests on six compounds, our DFT code and VASP differed by 0.01 eV per atom on average in the coupling's effect on the formation energy.", "The hull is built from a list of measured and predicted phases of these elements, in the same method. Most of those were relaxed by a learned potential and then loosely by DFT, which in a few left the potential's cell as it was.", "Without spin–orbit coupling, which lowers free atoms of Tl, Pb, Bi and Po, the cohesive energy is too high.", "The states at the Fermi level are averaged over about 0.1 eV.", "A label such as Sn1 counts that element's sites, in the structure's order.", "Our list of phases has no other structure of this formula, so none was compared."], "values": {"formation_energy_eV_per_atom": -0.188, "energy_above_hull_meV_per_atom": 73, "cohesive_energy_eV_per_atom": 3.2, "band_gap_eV": 0.0, "states_at_fermi_level_per_eV_per_atom": 0.4, "unenhanced_sommerfeld_coefficient_mJ_per_K2_per_mol_of_atoms": 0.95, "density_g_per_cm3": 7.04, "volume_Å3_per_atom": 30.01, "magnetic_order": "none", "formation_energy_with_spin_orbit_eV_per_atom": -0.177, "band_gap_with_spin_orbit_eV": 0.0, "states_at_fermi_level_with_spin_orbit_per_eV_per_atom": 0.38, "dimensions_of_bonding": 3, "is_polar": false, "nearest_neighbours_Å": {"Sn–Se": 3.03, "Bi–Sn": 3.08, "Sn–Te": 3.13}, "neighbours": {"Bi": "6 Sn (4 at 3.08 and 2 at 3.10 Å) [octahedron]", "Sn1": "2 Se at 3.03 Å, 1 Bi at 3.10 Å and 3 Te (1 at 3.13 and 2 at 3.18 Å)", "Sn2": "1 Se at 3.05 Å, 2 Bi at 3.08 Å and 3 Te (2 at 3.13 and 1 at 3.18 Å) [SnSeTe₃, with angles of 88, 89, 91 and 179°]", "Te1": "6 Sn at 3.18 Å", "Te2": "6 Sn at 3.13 Å", "Se": "6 Sn (4 at 3.03 and 2 at 3.05 Å)"}, "lowest_mixture_of_other_formulas": [{"formula": "SnTe", "space_group": "Fm-3m", "share_of_atoms": 0.5, "formation_energy_eV_per_atom": -0.283, "structure_is_from": "the Materials Project"}, {"formula": "SnSe", "space_group": "Pnma", "share_of_atoms": 0.25, "formation_energy_eV_per_atom": -0.478, "structure_is_from": "the Materials Project"}, {"formula": "Bi", "share_of_atoms": 0.125}, {"formula": "Sn", "share_of_atoms": 0.125}], "energy_above_that_mixture_meV_per_atom": 73}, "structure": {"cell": {"a": 7.596, "b": 4.381, "c": 7.654, "beta": 109.54}, "sites": [["Bi", "1a", 0, 0, 0], ["Sn", "2m", 0.2602, 0, 0.7626], ["Sn", "2n", 0.2514, 0.5, 0.2413], ["Te", "1f", 0, 0.5, 0.5], ["Te", "1g", 0.5, 0, 0.5], ["Se", "1e", 0.5, 0.5, 0]], "relaxed_in": "r²SCAN+rVV10", "before_relaxation": {"source": "a calculated one from the Alexandria database", "space_group": "P2/m", "cell": {"a": 7.684, "b": 4.446, "c": 7.726, "beta": 109.5}, "sites": [["Bi", "1a", 0, 0, 0], ["Sn", "2m", 0.2609, 0, 0.7617], ["Sn", "2n", 0.2524, 0.5, 0.2414], ["Te", "1f", 0, 0.5, 0.5], ["Te", "1g", 0.5, 0, 0.5], ["Se", "1e", 0.5, 0.5, 0]]}}, "notes_on_the_results": {"notes": ["Through its 3 Te and 2 Se, Sn1 shares edges with 8 Sn, and corners with 9 Sn (Sn–Se/Te–Sn 89 to 180°). Through its 3 Te and 1 Se, Sn2 shares edges with 5 Sn, and corners with 10 Sn (Sn–Se/Te–Sn 89 to 180°). That count leaves out Bi.", "The formation energy is relative to rhombohedral Bi, grey Sn, trigonal Te and trigonal Se.", "No moments survive from a start with parallel spins."], "on_the_method": {"known_error": "On compounds with a large volume per atom in our tests, it missed measured formation enthalpies by 0.06 eV per atom and volumes by 1.7% on average. Its competing phases and elements may have used any of our builds. Put on one zero, their energies agreed within 0.13 meV per atom in nine of ten, but about one magnetic run in fifty ended in another state."}}, "run_times": {"relaxation_and_ground_state": ["The learned potential PET-MAD, first guess at the structure, which DFT may not use (8 atoms): 13 s on 4 vCPUs (AMD EPYC).", "Our DFT code, r²SCAN+rVV10 single point, 2 runs (8 atoms): 8 s (128 k-points, light settings) and 16 s (36 k-points, spin-polarised) on 4 vCPUs (AMD EPYC).", "Our DFT code, r²SCAN+rVV10 single point (8 atoms, 128 k-points, spin-polarised, light settings): 9 s on 16 vCPUs (AMD EPYC).", "Our DFT code, r²SCAN+rVV10 relaxation, 2 runs (8 atoms): 13 s (144 k-points, 6 steps) and 27 s (384 k-points, 5 steps) on 16 vCPUs (AMD EPYC).", "Our DFT code, r²SCAN+rVV10 single point with band energies (8 atoms, 200 k-points, bands at 265 k-points): 14 s on 16 vCPUs (AMD EPYC).", "Our DFT code, r²SCAN+rVV10 single point with density of states (8 atoms, 80 k-points, 640-point k-mesh for the density of states): 9 s on 16 vCPUs (AMD EPYC).", "Our DFT code, r²SCAN+rVV10+SOC single point with density of states (8 atoms, 80 k-points, 640-point k-mesh for the density of states): 33 s on 16 vCPUs (AMD EPYC).", "Together these used 30 vCPU-minutes."]}}